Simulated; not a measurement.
{"film": "amorphous In–Zn oxide (In:Zn = 1:3)", "defect": "an oxygen vacancy", "method": "Plane-wave PAW DFT in VASP 6.6.1, with the potentials In_d, Ga_d_GW, Zn, O and H, at 450 eV, in a periodic amorphous cell of about 72 metal atoms, made self-consistent at the one k-point (¼, ¼, ¼). Each run begins with a rough one in PBEsol, which in a charged cell gives a BRMIX warning, as it starts from neutral atoms. Every run is a single point at a structure that r²SCAN relaxed in our DFT code, in a cell that a learned potential had quenched. A defect's structure is a minimum from a search about one site. It needn't be the lowest there, nor its charge the stable one. The cell has one defect for about 100 O, and a uniform background cancels any charge. Its O are matched to the perfect film's by the least movement, which also names any vacant site, and a distance from the defect is from the nearest of that site and its H. r²SCAN and LAK are meta-GGAs, and HSE06 is a screened hybrid. A shift is a core electron's binding energy, as XPS sees it, less its element's mean in the perfect cell. An initial-state shift has no hole, and is that of the depth of r²SCAN's 1s level, for the metals too. A shift with the hole comes from the cost in total energy of taking an electron from one atom's O 1s, In 3d, Ga 2p or Zn 2p shell and out of the cell, while the valence electrons relax, without spin, and the atoms and the other core electrons are held. That cost less the 1s level's depth is set against its mean over eight O, or two atoms of that metal, drawn at random from the perfect cell, and the difference is added to the initial-state shift. A defect's cell is aligned with the perfect one on the levels of the half of the atoms that lie furthest from the defect. The atoms described are any hydroxyl's O, the nearest metal to any H on metal and, where electrons are trapped, the nearby metal or pair of metals whose spheres gain most s electrons in r²SCAN. Beside an H, those must also match the metals that hold the electrons in our DFT code. If that leaves no O or no metal, the most changed one is added, which is that within 4 Å whose 1s level the defect moves most, up or down. In, Ga and Zn count as bonded to O within 2.65, 2.35 and 2.5 Å, and to H within 2.45, 2.2 and 2.25, and H to O within 1.3.", "film's_making": "The film is modelled by 7 cubic, periodic and stoichiometric cells of 153 atoms, with no surface and no hydrogen of their own. A learned potential cooled each from a melt, at 30 K/ps from 1,900 to 700 K, at no pressure. Most compositions were cooled more slowly, but those like this one then tend to crystallise. 3 more of this film's cells were dropped for beginning to crystallise. r²SCAN relaxed the cells to zero pressure, though a cube keeps a shear stress of about 1 GPa, and aged them: it put a vacancy (neutral, and +2) or a proton at each O, or a hydride beside each metal atom, relaxed, undid that and relaxed again, and kept any form that was over 0.04 eV lower with no O–O or metal–metal bond. A wider search can still find lower ones. A sputtered or ALD film isn't made so, and its structure may differ.", "known_errors": "An initial-state shift can have the wrong sign beside a defect: in our first 450 or so defects, r²SCAN's hole added 0.4 to 1.0 eV at a hydroxyl, and took 0.3 to 1.0 eV from a metal with trapped electrons, 0.2 ± 0.1 from a hydride's metal and 0.1 ± 0.2 from an O beside a vacancy. Beside a charged defect that was alone, with no free carriers, the shifts would be roughly 0.2 eV higher for each positive charge and lower for each negative one, which can be 100% of them, and that isn't added. The few drawn atoms leave the zero of the shifts with a hole unsure by about 0.04 eV, or 8% of a shift of 0.5 eV. In five defects' cells, a cutoff of 600 eV or four k-points moved r²SCAN's shifts by at most 0.01 eV, or 2% of their mean size. Between gases, such shifts were within about 5% of those of PySCF with all electrons, though each metal had only two or three gases. No larger cell was tried, and no second code has repeated a film.", "lab_check": "Against hydroxyls' measured O 1s shifts in eight crystalline hydroxides and oxyhydroxides, r²SCAN's were 14% (0.16 eV) off on average, mostly too small, which passes our bar of 25%. LAK's and HSE06's were 12% off. In amorphous InGaZnO₄, ZnGa₂O₄ and ZnAl₂O₄, seven separations of O 1s from a metal's line, less the same in that metal's own oxide, were 92% (0.23 eV) off in r²SCAN, which misses that bar, though the sources themselves scatter by 0.1 to 0.3 eV. The shifts of metal–metal bonds in GaSe and InSe had the right sign and were 33% too small, but are too few for a test. No shift at a vacancy or a hydride was checked.", "series": "XPS shifts: oxygen vacancies in amorphous In–Zn oxide (In:Zn = 1:3)", "cell": {"name": "cell 6, site 104", "atoms_with_no_defect": "In18 Zn54 O81", "side_Å": 12.46, "film's_density_g/cm³": 6.03}, "charge": "+2", "metals_about_the_vacant_site_in_the_perfect_film": "Zn4", "atoms_within_4_Å_of_the_defect_or_described_below,_by_their_numbers_in_this_cell,_xyz_in_Å": "the vacant site: 0.00 0.00 0.00; Zn 44: -0.87 -0.97 -0.77; O 102: 1.01 -0.62 -1.44; Zn 49: 0.53 1.56 0.91; O 101: -2.28 0.14 -0.02; O 106: 2.40 0.90 0.77; O 84: -0.03 -2.69 0.35; O 125: -0.29 2.69 -0.40; Zn 62: -0.69 -1.83 1.99; Zn 71: 2.59 0.72 -1.18; Zn 33: 1.60 -2.39 -0.94; O 116: 0.21 1.29 2.76; Zn 55: -0.04 2.28 -2.48; In 2: -2.37 2.43 -0.24; O 80: -2.02 -0.62 2.74; O 139: -1.80 -2.40 -1.74; Zn 18: 0.98 -0.66 -3.42; O 105: 0.98 -1.86 2.95; O 98: 1.90 2.06 -2.38; Zn 41: -3.42 -0.75 1.34; Zn 63: 3.48 -0.93 1.36; O 128: 2.84 -2.60 0.57; In 10: 1.64 -0.01 3.62; O 100: -0.28 0.84 -3.90", "about_this_form": ["The film doesn't go back once this defect is undone, so its changes include a lasting rearrangement."], "atoms": [{"line": "O 1s of atom 125", "is": "the most changed O within 4 Å", "neighbours_(and_how_many_O_each_metal_has)": "Zn at 1.91 Å (3 O), In at 2.11 Å (6 O), Zn at 2.13 Å (4 O), Zn at 2.18 Å (4 O)", "from_the_defect_Å": 2.73, "in_the_perfect_film": "Zn at 1.88 Å (3 O), Zn at 1.95 Å (4 O), In at 2.10 Å (5 O)", "moved_from_there_Å": 0.41, "initial-state_shift_in_r²SCAN_eV": 0.6, "of_which_the_change_from_the_perfect_film_eV": 0.75, "shift_with_the_hole_eV": {"r²SCAN": 0.51, "LAK": 0.53, "HSE06": 0.52}}, {"line": "Zn 2p of atom 71", "is": "the most changed metal within 4 Å", "neighbours": "O at 1.93, 1.97, 2.06 and 2.09 Å; nearest metal Zn at 3.01 Å", "from_the_defect_Å": 2.94, "in_the_perfect_film": "O at 1.93, 1.94, 1.95 and 2.02 Å; nearest metal Zn at 2.74 Å", "moved_from_there_Å": 0.88, "initial-state_shift_in_r²SCAN_eV": 0.16, "of_which_the_change_from_the_perfect_film_eV": 0.47, "shift_with_the_hole_eV": {"r²SCAN": 0.15, "LAK": 0.18, "HSE06": 0.18}}], "other_atoms_within_4_Å": {"columns": "the atom (and its neighbours), its distance from the defect in Å, its initial-state shift in r²SCAN, and the change in that from the perfect film, in eV", "rows": ["Zn 44 (4 O) 1.51 0.55 0.44", "O 102 (Zn4) 1.87 0.33 0.44", "Zn 49 (3 O) 1.88 1.06 0.24", "O 101 (InZn3) 2.28 -0.02 0.26", "O 106 (InZn3, was In2Zn2) 2.68 0.45 0.30", "O 84 (Zn5, was Zn4) 2.71 -0.01 0.43", "Zn 62 (4 O) 2.79 0.18 0.46", "Zn 33 (4 O) 3.03 0.10 0.44", "O 116 (In3Zn) 3.05 0.09 -0.04", "Zn 55 (4 O) 3.37 0.14 0.45", "In 2 (6 O, was 5 O) 3.40 -0.04 -0.16", "O 80 (InZn3) 3.46 -0.06 -0.06", "O 139 (InZn3) 3.47 0.00 -0.23", "Zn 18 (4 O) 3.62 -0.18 0.02", "O 105 (InZn2, was InZn3) 3.62 -0.50 0.05", "O 98 (In2Zn2, was InZn2) 3.68 -0.17 0.17", "Zn 41 (4 O) 3.75 -0.20 0.21", "Zn 63 (4 O, was 5 O) 3.85 0.61 0.44", "O 128 (Zn4) 3.89 0.58 0.60", "In 10 (5 O) 3.97 -0.04 -0.02", "O 100 (Zn4) 4.00 0.07 0.34"]}, "initial-state_shifts_in_r²SCAN_of_the_cell's_80_O": {"mean_change_from_the_perfect_film_of_the_12_within_4_Å_eV": 0.25, "greatest_eV": {"here": 0.72, "at_the_same_sites_in_the_perfect_film": 0.8}, "number_over_+0.8_eV": {"here": 0, "at_the_same_sites_in_the_perfect_film": 1}}, "rough_addition_to_the_shifts_beside_the_defect_if_it_were_alone,_with_no_background_or_free_carriers,_as_a_point_charge_in_the_film's_calculated_static_permittivity_eV": 0.4, "mean_seconds_for_one_hole_on_16_vCPUs,_with_the_last_two_starting_from_r²SCAN's_orbitals": {"the start in PBEsol": 194, "r²SCAN": 326, "LAK": 403, "HSE06": 1690}, "run_times": ["r²SCAN ground state, with core levels and field gradients, in VASP, 2 runs (152 to 153 atoms): 536 to 602 s each on 16 vCPUs (AMD EPYC, Intel Xeon).", "single points with a core hole in r²SCAN, then LAK, then HSE06, in VASP, 2 runs (152 atoms): 2,530 to 2,703 s each on 16 vCPUs (AMD EPYC, Intel Xeon).", "LAK ground state, with core levels and field gradients, in VASP (152 atoms): 591 s on 16 vCPUs (Intel Xeon).", "HSE06 ground state, with core levels and field gradients, in VASP (152 atoms): 2,204 s on 16 vCPUs (AMD EPYC)."]}